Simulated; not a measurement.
{"formula": "Cs2RbAgCl5", "space_group": "Cmc2_1", "property": "relaxed structure and formation energy", "method": {"name": "r²SCAN+rVV10", "program": "dft"}, "notes": ["The hull is built from a list of measured and predicted phases of these elements, in the same method. Most of those were relaxed by a learned potential and then loosely by DFT, which in a few left the potential's cell as it was.", "In our tests the cohesive energies of 22 transition metals missed by 0.4 eV per atom on average, and a compound carries its elements' errors in proportion.", "The states at the Fermi level are averaged over about 0.1 eV.", "A label such as Cs1 counts that element's sites, in the structure's order.", "The formation energy is relative to bcc Cs, bcc Rb, fcc Ag and Cl₂ molecules.", "Our list of phases has no other structure of this formula, so none was compared."], "caution": "Some of these results are doubtful; see the notes after them.", "structure": {"cell": {"a": 4.92, "b": 20.825, "c": 11.403}, "sites": [["Cs", "4a", 0, 0.0998, 0], ["Cs", "4a", 0, 0.2277, 0.2996], ["Rb", "4a", 0, 0.1148, 0.5713], ["Ag", "4a", 0, 0.508, 0.2607], ["Cl", "4a", 0, -0.01, 0.7631], ["Cl", "4a", 0, 0.2704, 0.0114], ["Cl", "4a", 0, 0.3889, 0.2794], ["Cl", "4a", 0, 0.3764, 0.7168], ["Cl", "4a", 0, 0.4819, 1.0071]], "relaxed_in": "r²SCAN+rVV10", "before_relaxation": {"source": "a calculated one from the Alexandria database", "space_group": "Cmc2_1", "cell": {"a": 4.975, "b": 18.468, "c": 14.461}, "sites": [["Cs", "4a", 0, 0.0859, 0], ["Cs", "4a", 0, 0.1543, 0.373], ["Rb", "4a", 0, 0.1945, 0.6565], ["Ag", "4a", 0, 0.4888, 0.2571], ["Cl", "4a", 0, 0.0181, 0.7268], ["Cl", "4a", 0, 0.2672, 0.02], ["Cl", "4a", 0, 0.36, 0.2985], ["Cl", "4a", 0, 0.3878, 0.6936], ["Cl", "4a", 0, 0.4667, 0.9398]]}}, "values": {"formation_energy_eV_per_atom": -1.749, "energy_above_hull_meV_per_atom": 63, "cohesive_energy_eV_per_atom": 3.1, "band_gap_eV": 0.0, "states_at_fermi_level_per_eV_per_atom": 0.35, "unenhanced_sommerfeld_coefficient_mJ_per_K2_per_mol_of_atoms": 0.83, "density_g_per_cm3": 3.62, "volume_Å3_per_atom": 32.45, "magnetic_order": "none", "dimensions_of_bonding": 3, "is_polar": true, "nearest_neighbours_Å": {"Ag–Cl": 2.46, "Rb–Cl": 3.26, "Cs–Cl": 3.36}, "neighbours": {"Cs1": "9 Cl at 3.48 to 3.56 Å", "Cs2": "6 Cl at 3.36 to 3.45 Å [CsCl₆ trigonal prism]", "Rb": "7 Cl at 3.26 to 3.50 Å [1 more Cl at 4.14 Å]", "Ag": "6 Cl (4 at 2.46 to 2.49 and 2 at 2.82 to 2.94 Å) [AgCl₆ octahedron, uneven bonds, angles 84 to 98°]", "Cl1": "2 Ag at 2.46 Å (178° apart), 1 Rb at 3.40 Å and 2 Cs at 3.54 Å", "Cl2": "4 Cs (1 at 3.40, 2 at 3.45 and 1 at 3.56 Å) and 2 Rb at 3.50 Å", "Cl3": "1 Ag at 2.49 Å, 3 Cs (1 at 3.36 and 2 at 3.53 Å) and 2 Rb at 3.42 Å", "Cl4": "1 Ag at 2.46 Å and 4 Cs (2 at 3.41 and 2 at 3.52 Å)", "Cl5": "2 Ag at 2.82 and 2.94 Å (165° apart), 2 Rb at 3.26 Å and 2 Cs at 3.48 Å"}, "shortest_distances_of_other_pairs_Å": {"Cs–Rb": 3.89}, "lowest_mixture_of_other_formulas": [{"formula": "CsAgCl3", "space_group": "I4/mmm", "share_of_atoms": 0.556, "formation_energy_eV_per_atom": -1.413, "structure_is_from": "the Materials Project"}, {"formula": "CsCl", "space_group": "Pm-3m", "share_of_atoms": 0.222, "formation_energy_eV_per_atom": -2.341, "structure_is_from": "the Materials Project"}, {"formula": "RbCl", "space_group": "Pm-3m", "share_of_atoms": 0.222, "formation_energy_eV_per_atom": -2.282, "structure_is_from": "the Materials Project"}], "energy_above_that_mixture_meV_per_atom": 63}, "notes_on_the_results": {"notes": ["DFT reaches this structure both by itself and after a learned potential has taken the relaxation's first steps. No distortion of lower symmetry was looked for, except any that an order of spins or orbitals brings, so the crystal may be unstable against one.", "The crystal's relaxation moved far from the starting structure.", "Through its 6 Cl, Ag shares corners with 4 Ag (Ag–Cl–Ag 165 to 178°). That count leaves out Cs and Rb.", "The RbCl in the mixture lies 5 meV per atom below its usual form, which is in space group Fm-3m (COD 9009736).", "No lower state came from starting with parallel or opposed spins.", "By the formula's charges, there are holes on its Ag or its anions, which r²SCAN+rVV10 may spread too far. So the real crystal may have moments or a gap, as most other salts with such holes do in our calculations."], "on_the_method": {"known_error": "On compounds with a large volume per atom in our tests, it missed measured formation enthalpies by 0.06 eV per atom and volumes by 1.7% on average. Its competing phases and elements may have used any of our builds. Put on one zero, their energies agreed within 0.13 meV per atom in nine of ten, but about one magnetic run in fifty ended in another state."}}, "run_times": {"relaxation_and_ground_state": ["The learned potential PET-MAD, first guess at the structure, which DFT may not use (18 atoms): 9 s on 4 vCPUs (Intel Xeon).", "r²SCAN+rVV10 single point, 4 runs (18 atoms): from 35 s (40 k-points, light settings) to 1.9 min (20 k-points, spin-polarised) on 4 vCPUs (Intel Xeon), summing to 3.8 min.", "r²SCAN+rVV10 single point, 12 runs: from 13 s (18 atoms, 40 k-points, spin-polarised, light settings) to 56 s (36 atoms, 24 k-points, spin-polarised, light settings) on 16 vCPUs (Intel Xeon), summing to 5.8 min.", "r²SCAN+rVV10 relaxation, 7 runs (18 atoms): from 14 s (48 k-points, 2 steps) to 3.8 min (80 k-points, spin-polarised, 13 steps) on 16 vCPUs (Intel Xeon), summing to 9.2 min.", "r²SCAN+rVV10 single point with band energies (18 atoms, 80 k-points, bands at 96 k-points): 59 s on 16 vCPUs (Intel Xeon).", "Together these used 4.5 vCPU-hours."]}}